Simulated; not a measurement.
{"formula": "HgCdS2", "space_group": "Pnma", "property": "refractive index and optical absorption", "method": {"name": "r²SCAN+rVV10 by independent particles, moved to HSE06's gap, without excitons, local fields, phonons or spin–orbit coupling", "program": "dft", "known_error": "In our tests on 54 crystals with direct gaps over 1.2 eV, it missed the refractive index measured below the gap by 3% on average, while Abbe numbers were about a quarter too high, and absorption near the edge was often only half the measured."}, "caution": "Some of these results are doubtful; see the notes after them.", "values": {"refractive_index_at_long_wavelengths": 2.73, "electronic_permittivity": 7.46, "refractive_index_at_589_nm": 2.95, "refractive_index_at_589_nm_by_polarisation": {"along a": 2.74, "along b": 2.94, "along c": 3.16}, "birefringence_at_long_wavelengths": 0.258, "birefringence_at_589_nm": 0.422, "abbe_number": null, "onset_of_direct_absorption_at_1_per_μm_eV": 1.38, "onset_above_band_gap_eV": 0.47, "onset_of_direct_absorption_at_10_per_μm_eV": 2.58, "direct_absorption_at_589_nm_per_μm": 6.9, "efficiency_of_an_ideal_solar_cell_0.5_μm_thick_by_direct_absorption_percent": 19.5}, "structure": {"cell": {"a": 6.691, "b": 3.868, "c": 14.867}, "sites": [["Hg", "4c", 0.192, 0.25, 0.1699], ["Cd", "4c", 0.3253, 0.25, 0.9234], ["S", "4c", 0.2058, 0.25, 0.5614], ["S", "4c", 0.3078, 0.25, 0.3278]], "relaxed_in": "r²SCAN+rVV10", "starting_structure": "a calculated one from the Alexandria database"}, "ground_state": {"method": "r²SCAN+rVV10", "program": "dft", "energy_above_hull_meV_per_atom": 92, "magnetic_order": "none"}, "notes_on_the_results": {"notes": ["Every transition is moved up by 0.54 eV, which makes the least direct gap 0.90 eV, as in HSE06. That is also its band gap.", "The transition across r²SCAN+rVV10's least direct gap, at Γ, is forbidden or nearly so: its Kane energy 2|p|²/m is under 0.01 eV. The first transition at that point whose mean Kane energy is 1 eV or more lies 0.41 eV higher.", "Direct absorption that is under 1 per μm, but can still matter in a thick piece, begins at the least direct gap of 0.90 eV.", "Some polarisation reaches 1 per μm at 1.32 eV, and at 1.43 eV all of them do, a spread of 0.11 eV. By axis, it is first reached at 1.32 eV along a, 1.39 eV along b and 1.43 eV along c.", "Up to 8 eV, the mean ε₂, smoothed by 0.1 eV, has peaks of 8.3 at 3.6 eV, 7.6 at 4.3 eV and 6.7 at 5.4 eV.", "Light of 589 nm lies above the direct gap, so the index there is the real part of a complex one, which we haven't tested and which can change fast with the wavelength. The mean index rises by 0.0829 from 656 to 486 nm, for an Abbe number of 23.5, which doesn't count, since the crystal absorbs at or near those wavelengths.", "Sunlight (AM1.5G) offers 52.1 mA/cm² above the band gap of 0.90 eV, of which a film 500 nm thick on a mirror, with no reflection at its front, absorbs 34.9. With only the radiative loss of a perfect absorber with that gap, a film's efficiency would be 19.5%. That is as uncertain as the absorption near the edge.", "The shift exceeds the gap that it corrects, so the strength of the absorption near the edge is uncertain. If p, d or f levels of Hg form a band edge, spin–orbit coupling mixes them, which can brighten a weak or forbidden transition, though not one that parity forbids, and can shrink the spread between polarisations.", "The onsets share the error of HSE06's gap. In our tests on 27 semiconductors to which it gave under 1 eV, HSE06 missed the measured gap by 0.2 eV on average.", "The remaining notes are on the crystal's structure and ground state.", "Another structure of this formula, one built by analogy in space group P-4m2, lies 66 meV per atom below the crystal.", "In r²SCAN+rVV10, a gap as narrow as this crystal's is often half the real one, or less."]}, "run_times": {"this_property": ["HSE06 single point with band energies (16 atoms, 40 k-points, bands at 3 k-points): 24 s on 32 vCPUs (Intel Xeon).", "r²SCAN+rVV10 single point with independent-particle optics (16 atoms, 100 k-points, 50-point k-mesh for the optics, 175 bands, k·p interpolation between the k-points): 3.6 min on 4 vCPUs (Intel Xeon).", "r²SCAN+rVV10 single point with independent-particle optics (16 atoms, 100 k-points, 1 k-point for the optics, 21 empty bands): 25 s on 16 vCPUs (Intel Xeon).", "Together these used 34 vCPU-minutes."]}}